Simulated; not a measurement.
{"formula": "AgZn2GaS4", "space_group": "I-42m", "property": "refractive index and optical absorption", "method": {"name": "r²SCAN by independent particles, moved to HSE06's gap, without excitons, local fields, phonons or spin–orbit coupling", "program": "dft", "known_error": "In our tests on 54 crystals with direct gaps over 1.2 eV, it missed the refractive index measured below the gap by 3% on average, while Abbe numbers were about a quarter too high, and absorption near the edge was often only half the measured."}, "notes": ["The onsets share the error of HSE06's gap. In our tests on 80 compounds of Cu or Ag, HSE06 missed the measured gap by 0.35 eV on average, and was usually too narrow.", "The remaining notes are on the crystal's structure and ground state.", "r²SCAN puts Cu's and Ag's filled d levels too high, so such a compound's gap is typically 0.6 to 1.1 eV too narrow, and can close."], "structure": {"cell": {"a": 5.553, "c": 10.636}, "sites": [["Ag", "2a", 0, 0, 0], ["Zn", "4d", 0, 0.5, 0.25], ["Ga", "2b", 0, 0, 0.5], ["S", "8i", 0.2313, 0.2313, 0.3702]], "relaxed_in": "r²SCAN", "starting_structure": "a calculated one, made by putting other elements into a structure from the Materials Project or the Crystallography Open Database and relaxing it with the learned potential PET-OMat"}, "values": {"refractive_index_at_long_wavelengths": 2.36, "electronic_permittivity": 5.57, "refractive_index_at_589_nm": 2.48, "refractive_index_at_589_nm_by_polarisation": {"across c": 2.49, "along c": 2.47}, "birefringence_at_long_wavelengths": 0.017, "birefringence_at_589_nm": 0.017, "abbe_number": null, "onset_of_direct_absorption_at_1_per_μm_eV": 2.78, "onset_above_band_gap_eV": 0.06, "onset_of_direct_absorption_at_10_per_μm_eV": 3.98, "direct_absorption_at_589_nm_per_μm": 0, "efficiency_of_an_ideal_solar_cell_0.5_μm_thick_by_direct_absorption_percent": 7.3}, "ground_state": {"method": "r²SCAN", "program": "dft", "energy_above_hull_meV_per_atom": 10, "magnetic_order": "none"}, "notes_on_the_results": {"notes": ["Every transition is moved up by 0.69 eV, which makes the least direct gap 2.72 eV, as in HSE06. That is also its band gap.", "The transition across r²SCAN's least direct gap, at Γ, is allowed: its Kane energy 2|p|²/m is 2.6 eV, as a mean over polarisations (0.00 across c and 7.7 along c). Another strong transition lies only 0.06 eV higher, and isn't counted.", "The polarisations' onsets lie close together: their spread, from where one reaches 1 per μm to where all do, is 0.06 eV.", "Up to 10 eV, the mean ε₂, smoothed, has peaks of 4.0 at 4.5 eV, 9.3 at 6.2 eV and 9.5 at 7.2 eV.", "The mean index rises by 0.1159 from 656 to 486 nm, for an Abbe number of 12.8, which doesn't count, since the crystal absorbs at or near those wavelengths.", "Sunlight (AM1.5G) offers 3.8 mA/cm² above the band gap of 2.72 eV, of which a film 500 nm thick on a mirror, with no reflection at its front, absorbs 3.3. With only the radiative loss of a perfect absorber with that gap, a film's efficiency would be 7.3%."]}, "run_times": {"this_property": ["HSE06 single point (8 atoms, 75 k-points): 12 s on 16 vCPUs (AMD EPYC).", "r²SCAN single point with independent-particle optics, 2 runs (8 atoms, 5×5×5 k-mesh): 23 s (1 k-point for the optics, 14 empty bands) and 2.6 min (32 empty bands) on 4 vCPUs (Intel Xeon).", "Together these used 15 vCPU-minutes."]}}